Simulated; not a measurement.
{"material": "amorphous SiO₂/largely crystalline HfO₂ with an oxide layer of 50% In and 50% Na", "family": "dipole layers between amorphous silica and largely crystalline hafnia", "design": {"dopant": "Na", "codopant": "In", "share": 50}, "added_cations_1e14_per_cm2": {"In": 3.63, "Na": 3.63}, "method": "Learned potentials made this structure. NEP89 quenched the two films, and PET-MAD relaxed them, and then, with every mass set to 25 u, melted the middle of the stack at 5000 K, held it at 3200 K for 4.5 ps, cooled it to 1400 K in 9 ps and then to 100 K, and relaxed it. r²SCAN at 500 eV (PAW, Γ point, dipole correction) then relaxed it for up to 12 steps, towards 0.12 eV/Å. Atoms tagged 0 stayed where the potentials put them, and those tagged 2 moved as one body. The undoped stacks' and crystalline oxides' values were calculated beforehand in the DFT code, with the same PAW files. A threshold shift is the vacuum step of a blank, which is the same stack with a layer of HfO₂, less this stack's.", "check_against_measurements": "This method missed its check: for six elements, differences between mean shifts were 0.32 V off, where 0.25 was allowed and predicting no change gives 0.44. That supports a large change's direction, and not its size. The other quantities are unchecked. No measured shift was compared for In. No measured shift was compared for Na.", "limits": "There is no silicon channel, gate metal or fixed charge, and the layer was put at the interface by hand. The potentials have no explicit long-range electrostatics. PET-MAD's energies favour large dipoles more than r²SCAN's do, so it probably exaggerates differences between layers. The slab's free faces can set its gap. The melt's height is fixed by an assumed volume for each oxide, which the added thickness mostly repeats.", "note": "This is one small glass. Its step scatters from glass to glass by 0.6 to 1.2 V, depending on the layer, so only the mean of many is a prediction. A state's shares are as the DFT code divides it among the atoms, and another division would give other shares.", "zero_of_the_shifts": "The blank only adds HfO₂ to HfO₂, which should shift nothing, yet its vacuum step lies 0.26 ± 0.05 V from that of the stack with no layer, for an unknown cause. So the zero of these shifts is unsure by about that much, and those from the blank were mostly more negative than the measured ones.", "threshold_shift_of_all_cells_V": {"mean": -0.918, "standard_error": 0.085, "cells": 128, "mean_from_the_stack_with_no_layer": -0.653}, "r2SCAN": {"vacuum_step_hafnia_less_silica_eV": 0.572, "slab_gap_eV": 2.834, "highest_filled_state_shares": {"O": 0.95, "Si": 0.0, "Hf": 0.04, "In": 0.01, "Na": 0.0}, "lowest_empty_state_shares": {"O": 0.5, "Si": 0.03, "Hf": 0.04, "In": 0.42, "Na": 0.01}, "threshold_shift_V": -2.478, "largest_force_left_eV_per_angstrom": 0.073, "dopants": {"In": {"effective_coordination_number": 4.7, "oxygen_bond_angstrom": 2.118, "share_of_its_oxygens_on_Si": 0.25, "share_of_its_oxygens_on_Hf": 0.75}, "Na": {"effective_coordination_number": 3.63, "oxygen_bond_angstrom": 2.346, "share_of_its_oxygens_on_Si": 0.67, "share_of_its_oxygens_on_Hf": 0.33}}, "Si_O_Si_bridges": 44, "oxygens_on_one_Si": 8, "O_O_bonds": 0}, "structure_from_the_learned_potentials": {"cell_angstrom": [10.5, 10.5, 29.0], "elements": "O O O O O Si O Si O O O O Si O Si O Si O Si O O O O Si O Si Si Si O Si O O O Si O Si Si O Si Si O O Si O O Si O Si O O O O O O O Si Si O O O O Si O O O O O O Si O O Si O Hf O O O O Hf Hf O O Hf O O Hf O O Hf O Hf O O O O O Hf O Hf O O O O O O O Hf O O O Hf Hf Hf O O Hf O Hf Hf O O O Hf Hf Hf O O O O O O Hf Hf Hf O O Hf O O O O O O Hf O O In O Na In Na In O O In Na Na O O O", "tags": "0001011101010110011000000001011011100000001011011100110001011111101111011222212112112211212122221211222212212112211212122211112221121112111112121111111111111111", "positions_angstrom": [[1.98, 3.914, 8.176], [7.871, 2.614, 8.294], [5.545, 5.747, 6.798], [5.864, 2.245, 10.451], [4.013, 0.08, 6.218], [1.311, 0.376, 14.772], [2.091, 3.512, 12.577], [3.177, 4.649, 13.038], [9.98, 6.447, 5.416], [7.988, 0.588, 12.651], [4.756, 4.007, 8.566], [2.667, 9.898, 10.994], [0.583, 4.335, 8.906], [4.848, 7.791, 10.501], [2.395, 9.306, 12.514], [0.914, 9.46, 9.156], [7.845, 2.907, 6.679], [1.768, 1.542, 15.819], [1.922, 0.192, 9.8], [8.814, 4.104, 6.158], [8.344, 1.584, 5.844], [6.611, 7.559, 8.475], [1.002, 4.284, 5.762], [5.262, 9.753, 6.834], [1.362, 9.98, 6.642], [8.335, 0.04, 6.366], [10.143, 5.045, 6.257], [8.97, 1.422, 13.806], [5.351, 8.254, 6.21], [5.905, 4.978, 12.407], [10.403, 0.681, 13.99], [2.798, 0.661, 8.47], [9.331, 2.912, 13.169], [8.164, 10.298, 11.178], [2.855, 5.071, 14.53], [9.176, 7.733, 6.055], [5.084, 4.227, 6.996], [10.095, 8.07, 7.351], [2.203, 3.553, 6.588], [0.196, 9.522, 7.707], [6.27, 3.27, 6.428], [4.989, 9.603, 8.421], [1.981, 3.148, 10.98], [9.394, 0.018, 7.621], [8.662, 1.017, 10.184], [5.032, 3.525, 10.085], [2.123, 1.965, 6.283], [4.39, 7.215, 11.975], [9.093, 9.029, 11.254], [4.73, 4.045, 13.087], [6.756, 10.362, 6.705], [8.835, 9.25, 5.437], [3.795, 8.461, 12.83], [6.752, 9.689, 10.394], [10.26, 2.956, 9.078], [2.582, 0.539, 6.87], [6.294, 7.138, 6.928], [1.176, 8.307, 12.682], [7.734, 7.048, 6.247], [5.705, 6.574, 12.719], [8.5, 3.655, 10.796], [8.765, 4.195, 12.326], [5.715, 4.839, 10.81], [1.1, 4.456, 10.441], [1.479, 1.625, 10.548], [10.331, 5.324, 7.859], [3.511, 3.276, 10.571], [9.553, 5.58, 12.377], [8.806, 2.551, 9.657], [7.276, 4.42, 13.026], [3.7, 4.014, 6.18], [5.834, 8.615, 9.51], [5.61, 7.231, 16.119], [1.751, 7.35, 22.056], [5.248, 0.666, 23.584], [0.0, 0.98, 21.757], [5.247, 3.474, 23.522], [8.899, 4.705, 19.505], [8.751, 2.099, 22.051], [5.245, 1.036, 18.26], [1.806, 2.275, 19.764], [1.748, 0.667, 23.579], [3.493, 3.778, 19.42], [6.94, 2.241, 17.836], [5.252, 8.727, 23.53], [5.252, 7.351, 22.06], [5.181, 4.875, 19.593], [1.788, 7.669, 19.97], [3.501, 10.015, 23.155], [1.355, 6.605, 16.208], [0.002, 10.017, 23.153], [9.088, 9.389, 16.783], [3.5, 0.981, 21.764], [8.751, 5.914, 23.581], [5.246, 5.913, 23.583], [7.004, 8.759, 21.579], [1.928, 1.161, 17.905], [0.0, 6.233, 21.762], [7.03, 3.634, 19.39], [5.201, 7.62, 19.839], [1.749, 5.913, 23.577], [3.5, 6.234, 21.761], [1.747, 3.474, 23.516], [7.0, 6.234, 21.768], [3.613, 2.39, 17.874], [3.494, 3.503, 21.566], [10.498, 4.763, 23.146], [5.273, 10.174, 19.747], [10.5, 8.754, 21.575], [8.71, 7.659, 20.004], [10.458, 3.354, 19.369], [3.496, 4.764, 23.148], [5.249, 2.099, 22.055], [6.865, 5.008, 17.803], [3.39, 5.082, 17.662], [7.002, 10.017, 23.16], [5.278, 2.334, 19.891], [1.749, 2.098, 22.048], [7.001, 9.067, 19.504], [1.754, 8.725, 23.525], [8.749, 3.475, 23.52], [10.495, 3.505, 21.563], [1.758, 6.353, 18.351], [7.311, 8.254, 16.178], [10.329, 8.998, 19.539], [8.704, 2.364, 19.972], [6.998, 3.508, 21.569], [7.0, 0.984, 21.77], [8.752, 8.726, 23.533], [9.004, 8.226, 14.416], [7.028, 7.63, 18.113], [6.998, 4.764, 23.152], [5.259, 6.358, 18.093], [3.468, 8.986, 19.405], [6.6, 10.084, 17.414], [8.755, 0.668, 23.581], [10.365, 8.023, 15.965], [10.418, 1.771, 17.948], [1.773, 4.872, 19.741], [0.023, 7.555, 18.109], [0.486, 4.488, 17.616], [3.509, 8.757, 21.574], [8.206, 1.576, 15.215], [8.752, 7.353, 22.061], [8.661, 6.74, 16.309], [2.404, 0.072, 13.559], [8.69, 6.25, 18.29], [3.428, 7.574, 17.986], [5.548, 1.588, 12.525], [9.73, 7.631, 12.593], [7.33, 3.736, 15.897], [1.849, 4.476, 16.11], [1.506, 10.065, 19.142], [8.707, 10.167, 19.331], [8.545, 0.857, 17.336], [3.368, 7.68, 15.518], [6.363, 0.968, 8.88], [3.301, 5.976, 12.041], [1.217, 9.496, 15.63], [3.596, 10.363, 17.823]]}, "structure_after_r2SCAN": {"cell_angstrom": [10.5, 10.5, 29.0], "elements": "O O O O O Si O Si O O O O Si O Si O Si O Si O O O O Si O Si Si Si O Si O O O Si O Si Si O Si Si O O Si O O Si O Si O O O O O O O Si Si O O O O Si O O O O O O Si O O Si O Hf O O O O Hf Hf O O Hf O O Hf O O Hf O Hf O O O O O Hf O Hf O O O O O O O Hf O O O Hf Hf Hf O O Hf O Hf Hf O O O Hf Hf Hf O O O O O O Hf Hf Hf O O Hf O O O O O O Hf O O In O Na In Na In O O In Na Na O O O", "tags": "0001011101010110011000000001011011100000001011011100110001011111101111011222212112112211212122221211222212212112211212122211112221121112111112121111111111111111", "positions_angstrom": [[1.98, 3.914, 8.176], [7.871, 2.614, 8.294], [5.545, 5.747, 6.798], [5.829, 2.24, 10.463], [4.013, 0.08, 6.218], [0.854, 0.293, 14.656], [2.086, 3.484, 12.555], [3.099, 4.672, 13.076], [9.98, 6.447, 5.416], [7.776, 0.485, 12.458], [4.756, 4.007, 8.566], [2.717, 10.004, 10.989], [0.583, 4.335, 8.906], [4.79, 7.769, 10.466], [2.355, 9.253, 12.412], [0.914, 9.46, 9.156], [7.845, 2.907, 6.679], [1.236, 1.617, 15.528], [1.908, 0.216, 9.794], [8.814, 4.104, 6.158], [8.344, 1.584, 5.844], [6.611, 7.559, 8.475], [1.002, 4.284, 5.762], [5.262, 9.753, 6.834], [1.362, 9.98, 6.642], [8.335, 0.04, 6.366], [10.143, 5.045, 6.257], [8.667, 1.355, 13.607], [5.351, 8.254, 6.21], [5.837, 5.014, 12.422], [10.039, 0.526, 13.74], [2.798, 0.661, 8.47], [9.188, 2.802, 12.987], [8.147, 10.224, 11.038], [2.569, 5.056, 14.512], [9.176, 7.733, 6.055], [5.084, 4.227, 6.996], [10.095, 8.07, 7.351], [2.203, 3.553, 6.588], [0.196, 9.522, 7.707], [6.27, 3.27, 6.428], [4.989, 9.603, 8.421], [1.963, 3.145, 10.968], [9.394, 0.018, 7.621], [8.66, 0.991, 10.11], [4.998, 3.516, 10.093], [2.123, 1.965, 6.283], [4.35, 7.23, 11.967], [9.138, 9.007, 10.977], [4.675, 4.125, 13.183], [6.756, 10.362, 6.705], [8.835, 9.25, 5.437], [3.796, 8.514, 12.794], [6.725, 9.646, 10.324], [10.26, 2.956, 9.078], [2.582, 0.539, 6.87], [6.294, 7.138, 6.928], [1.299, 8.099, 12.232], [7.734, 7.048, 6.247], [5.688, 6.621, 12.692], [8.366, 3.645, 10.687], [8.676, 4.137, 12.216], [5.624, 4.84, 10.832], [1.109, 4.478, 10.426], [1.424, 1.639, 10.521], [10.331, 5.324, 7.859], [3.476, 3.246, 10.525], [9.589, 5.427, 12.188], [8.803, 2.526, 9.631], [7.229, 4.436, 12.963], [3.7, 4.014, 6.18], [5.796, 8.588, 9.496], [4.76, 7.06, 15.857], [0.977, 7.17, 21.733], [4.474, 0.487, 23.261], [-0.774, 0.8, 21.434], [4.473, 3.294, 23.198], [8.161, 4.539, 19.073], [7.978, 1.92, 21.728], [4.474, 0.872, 17.98], [1.045, 2.088, 19.437], [0.974, 0.487, 23.256], [2.72, 3.597, 19.12], [6.195, 2.052, 17.492], [4.478, 8.547, 23.207], [4.478, 7.171, 21.737], [4.43, 4.686, 19.278], [0.984, 7.478, 19.642], [2.728, 9.836, 22.832], [0.602, 6.458, 15.879], [-0.772, 9.838, 22.83], [8.164, 9.37, 16.073], [2.726, 0.802, 21.44], [7.977, 5.735, 23.258], [4.472, 5.734, 23.26], [6.231, 8.579, 21.255], [1.178, 0.952, 17.604], [-0.774, 6.054, 21.438], [6.289, 3.458, 19.053], [4.428, 7.446, 19.522], [0.975, 5.734, 23.254], [2.726, 6.054, 21.438], [0.973, 3.294, 23.193], [6.226, 6.055, 21.445], [2.867, 2.209, 17.599], [2.72, 3.324, 21.243], [9.724, 4.583, 22.823], [4.516, 10.005, 19.463], [9.726, 8.574, 21.252], [7.938, 7.482, 19.684], [9.718, 3.198, 19.02], [2.722, 4.584, 22.824], [4.475, 1.92, 21.731], [6.12, 4.861, 17.467], [2.635, 4.902, 17.39], [6.228, 9.837, 22.836], [4.539, 2.166, 19.579], [0.975, 1.919, 21.725], [6.232, 8.897, 19.225], [0.98, 8.545, 23.202], [7.975, 3.296, 23.197], [9.721, 3.325, 21.24], [0.959, 6.172, 18.005], [6.374, 8.182, 16.005], [9.596, 8.797, 19.25], [7.946, 2.2, 19.628], [6.224, 3.328, 21.245], [6.227, 0.805, 21.447], [7.978, 8.546, 23.21], [9.132, 8.024, 13.814], [6.248, 7.455, 17.838], [6.225, 4.585, 22.829], [4.454, 6.157, 17.804], [2.695, 8.803, 19.096], [5.768, 9.896, 17.116], [7.981, 0.488, 23.258], [9.652, 7.967, 15.625], [9.693, 1.601, 17.598], [0.971, 4.68, 19.407], [-0.783, 7.411, 17.783], [-0.236, 4.313, 17.234], [2.735, 8.578, 21.251], [7.736, 1.608, 14.883], [7.978, 7.173, 21.738], [7.865, 6.789, 15.872], [2.052, -0.176, 13.601], [7.933, 6.104, 17.858], [2.634, 7.389, 17.688], [5.658, 1.561, 12.561], [9.888, 7.451, 12.095], [6.75, 3.666, 15.596], [1.212, 4.263, 15.778], [0.756, 9.885, 18.868], [7.968, 9.937, 18.863], [7.836, 0.717, 17.005], [2.616, 7.442, 15.284], [6.335, 0.974, 8.903], [3.277, 5.985, 12.064], [0.556, 9.618, 15.747], [2.855, 10.178, 17.537]]}, "run_times": ["melt and quench of 2 cells with the learned potential PET-MAD, 64 runs (160 atoms): 1,886 to 6,805 s each on 4 vCPUs (AMD EPYC, Intel Xeon).", "r²SCAN relaxation, 128 runs (160 atoms): 115 to 591 s each on 16 vCPUs (AMD EPYC, Intel Xeon).", "HSE06 single point, 4 runs (160 atoms): 429 to 851 s each on 16 vCPUs (AMD EPYC, Intel Xeon)."]}